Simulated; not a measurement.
{"formula": "La6SiP2Te3", "space_group": "C2/m", "property": "Bader charges", "method": {"name": "r²SCAN+rVV10, with Bader's analysis of the density", "program": "our DFT code", "known_error": "In our tests on over 100 crystals, our DFT code's and VASP's mean charges of an element differed by 0.01 e in the median, and by about 0.3 e at most, in perchlorates, where our DFT code's match a calculation with all the electrons."}, "notes": ["Sites are numbered by element in the order of the structure's list, and are given only where an element's atoms differ by 0.05 e or more.", "A Bader charge is not an oxidation state: in a salt it's usually smaller, and in an alloy it also counts how the atoms share the space.", "Our own script averages the atoms' charges, and gives any maximum of the density on a bond between two like atoms of a non-metal or metalloid to those atoms.", "Electrons between the atoms, as in an electride, count as an atom's unless the density has a maximum there.", "The values leave out spin–orbit coupling."], "values": {"mean_charges_e": {"La": 1.59, "Si": -1.91, "P": -1.84, "Te": -1.32}, "charges_of_unlike_sites_e": {"La1": 1.59, "La2": 1.63, "La3": 1.56}, "mean_basin_volumes_Å3": {"La": 23.7, "Si": 36.3, "P": 33.8, "Te": 42.3}}, "structure": {"cell": {"a": 19.54, "b": 4.397, "c": 9, "beta": 105.17}, "sites": [["La", "4i", 0.1604, 0, 0.1008], ["La", "4i", 0.1736, 0, 0.5656], ["La", "4i", 0.4934, 0, 0.7646], ["Si", "2a", 0, 0, 0], ["P", "4i", 0.3321, 0, 0.6644], ["Te", "2c", 0, 0, 0.5], ["Te", "4i", 0.3331, 0, 0.1678]], "relaxed_in": "r²SCAN+rVV10", "starting_structure": "a calculated one from the Alexandria database"}, "ground_state": {"method": "r²SCAN+rVV10", "program": "our DFT code", "energy_above_hull_meV_per_atom": 2, "magnetic_order": "none"}, "run_times": {"this_property": ["Our DFT code, r²SCAN+rVV10 single point with Bader charges (12 atoms, 288 k-points): 36 s on 16 vCPUs (AMD EPYC)."]}}